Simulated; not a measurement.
{"formula": "Cs2NaFeCl6", "space_group": "Fm-3m", "property": "the optical frequencies, with the atoms that move in each", "method": {"name": "lattice dynamics at Γ, starting from the crystal as relaxed in r²SCAN+U+rVV10 (U = 2.5 eV on Fe)", "program": "our DFT code", "run_in": "r²SCAN+U+rVV10", "as_run": ["Our DFT code calculated the vibrations at Γ from displacements in r²SCAN+U+rVV10, for the relaxed crystal, in its magnetic order and averaged over that order's domains."], "in_general": "The harmonic frequencies at the zone centre of the primitive cell are calculated in the ground state's own method and magnetic order, for a metal or an insulator. They leave out the longitudinal shift, anharmonicity and the rest of the zone, so they can't show that a crystal is stable. Against 15 or more crystals' measurements, r²SCAN's and HSE06's highest frequency was typically 2 or 3% off, more if soft. Our DFT code gives the force constants, or VASP the forces on displaced atoms, from which our own scripts take them. The scripts impose the crystal's symmetry and the acoustic sum rule, and find the modes."}, "structure": {"cell": {"a": 10.265}, "sites": [["Cs", "8c", 0.25, 0.25, 0.25], ["Na", "4a", 0, 0, 0], ["Fe", "4b", 0.5, 0.5, 0.5], ["Cl", "24e", 0.2664, 0, 0]], "relaxed_in": "r²SCAN+U+rVV10 (U = 2.5 eV on Fe)", "starting_structure": "a measured one from the Crystallography Open Database"}, "values": {"lowest_optical_vibration_at_Γ_in_cm⁻¹": 56, "highest_vibration_at_Γ_without_the_longitudinal_shift_in_cm⁻¹": 297}, "notes_on_the_results": {"notes": ["Our DFT code calculated the vibrations at Γ from displacements in r²SCAN+U+rVV10, for the relaxed crystal, in its magnetic order and averaged over that order's domains.", "Optical vibrations at Γ in cm⁻¹, each with the element that has the largest share of its kinetic energy: 56 (×3, 98% Cs), 62 (×3, 100% Cl), 75 (×3, 51% Cs), 114 (×3, 100% Cl), 138 (×3, 47% Cl), 162 (×3, 98% Cl), 190 (×2, 100% Cl), 201 (×3, 46% Na), 265 (×3, 61% Cl), 297 (100% Cl). In a polar crystal these are the transverse frequencies.", "Each element's frequency in cm⁻¹, if one of its atoms moved in every primitive cell, all in step, with the other atoms held, as a root mean square over sites and directions: Cs 58, Na 166, Fe 204 and Cl 163. The root mean square of all the frequencies at Γ, with the three acoustic ones as zero, is 153 cm⁻¹."]}, "run_times": {"this_calculation": ["Our DFT code, r²SCAN+U+rVV10 finite-difference Γ-point phonons with their ground state (20 atoms, 36 k-points, spin-polarised): 37 min on 16 vCPUs (Intel Xeon)."]}}